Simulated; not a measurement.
{"formula": "C4H7ON", "space_group": "P-1", "property": "relaxed structure and formation energy", "method": {"name": "r²SCAN+rVV10", "program": "dft", "known_error": "On molecular and organic crystals with hydrogen in our tests, none with a Hubbard U, it put 14 formation energies 0.1 eV per atom below their measured enthalpies, and made volumes 5% too small, on average. Its competing phases and elements may have used any of our builds. Put on one zero, their energies agreed within 0.13 meV per atom in nine of ten, but about one magnetic run in fifty ended in another state."}, "notes": ["A learned potential took the relaxation's first steps, and DFT finished it. No distortion of lower symmetry was looked for, except any that an order of spins or orbitals brings, so the crystal may be unstable against one.", "The hull is built from a list of measured and predicted phases of these elements, in the same method. Most of those were relaxed by a learned potential and then loosely by DFT, which in a few left the potential's cell as it was.", "The formation energy leaves out zero-point energy, which matters with so much hydrogen, and in our tests those of compounds rich in N–H bonds lay 0.06 to 0.19 eV per atom below their measured enthalpies.", "The cohesive energy is relative to free atoms, and not to free molecules.", "An organic compound can lie far above the hull and still keep, since its bonds change only over high barriers.", "A label such as C1 counts that element's sites, in the structure's order.", "The formation energy is relative to graphite, H₂ molecules, O₂ molecules and N₂ molecules.", "In a crystal of molecules, the gap in r²SCAN+rVV10 was typically 35 to 45% narrower than by G₀W₀ in our tests."], "structure": {"cell": {"a": 4.809, "b": 6.303, "c": 7.271, "alpha": 84.56, "beta": 74.54, "gamma": 71.43}, "sites": [["C", "2i", 0.1359, 0.1268, 0.3003], ["C", "2i", 0.1149, 0.4866, 0.695], ["C", "2i", 0.1994, 0.4842, 0.1775], ["C", "2i", 0.3293, 0.2327, 0.1379], ["H", "2i", 0.0887, -0.0155, 0.2544], ["H", "2i", 0.187, 0.5892, 0.0499], ["H", "2i", 0.245, 0.0723, 0.4179], ["H", "2i", 0.3045, 0.1986, -0.0003], ["H", "2i", 0.3261, 0.5441, 0.2547], ["H", "2i", 0.3304, 0.7053, 0.5379], ["H", "2i", 0.4316, 0.8352, 0.8635], ["O", "2i", 0.3139, 0.3052, 0.6493], ["N", "2i", 0.1426, 0.6893, 0.6387]], "relaxed_in": "r²SCAN+rVV10", "before_relaxation": {"source": "a measured one from the Crystallography Open Database", "space_group": "P-1", "cell": {"a": 4.901, "b": 6.246, "c": 7.748, "alpha": 85.86, "beta": 73.2, "gamma": 73.44}, "sites": [["C", "2i", 0.1197, 0.1325, 0.297], ["C", "2i", 0.1211, 0.4837, 0.6925], ["C", "2i", 0.1884, 0.489, 0.1815], ["C", "2i", 0.3088, 0.2387, 0.1406], ["H", "2i", 0.078, 0.003, 0.262], ["H", "2i", 0.185, 0.571, 0.068], ["H", "2i", 0.216, 0.085, 0.391], ["H", "2i", 0.283, 0.209, 0.03], ["H", "2i", 0.297, 0.544, 0.248], ["H", "2i", 0.316, 0.702, 0.544], ["H", "2i", 0.467, 0.828, 0.867], ["O", "2i", 0.3131, 0.3041, 0.6472], ["N", "2i", 0.1505, 0.6859, 0.6389]]}}, "values": {"formation_energy_eV_per_atom": -0.312, "energy_above_hull_meV_per_atom": 101, "cohesive_energy_eV_per_atom": 4.53, "band_gap_eV": 5.24, "gap_is_direct": false, "least_direct_gap_eV": 5.32, "density_g_per_cm3": 1.4, "volume_Å3_per_atom": 7.74, "magnetic_order": "none", "dimensions_of_bonding": 0, "is_polar": false, "nearest_neighbours_Å": {"H–N": 1.03, "C–H": 1.09, "C–O": 1.24}, "neighbours": {"C1": "2 H at 1.09 Å (109° apart), 1 N at 1.46 Å and 1 C at 1.54 Å (N–C–C 103°)", "C2": "1 O at 1.24 Å, 1 N at 1.34 Å (O–C–N 126°) and 1 C at 1.51 Å", "C3 and C4": "2 H at 1.09 Å (107 to 108° apart) and 2 C at 1.51 to 1.54 Å (C–C–C 104°)", "H1, H2, H3, H4, H5 and H7": "1 C at 1.09 Å", "H6": "1 N at 1.03 Å, facing 1 O at 1.87 Å (N–H···O 173°)", "O": "1 C at 1.24 Å", "N": "1 H at 1.03 Å and 2 C at 1.34 and 1.46 Å (C–N–C 114°)"}, "lowest_mixture_of_other_formulas": [{"formula": "NH3·H2O", "space_group": "Pbca", "share_of_atoms": 0.538, "formation_energy_eV_per_atom": -0.675}, {"formula": "C", "share_of_atoms": 0.269}, {"formula": "CH4", "space_group": "I-43m", "share_of_atoms": 0.192, "formation_energy_eV_per_atom": -0.258, "structure_is_from": "the Materials Project"}], "energy_above_that_mixture_meV_per_atom": 101}, "measured": ["Measured at 173 K: a = 4.901 Å, b = 6.246 Å, c = 7.748 Å, α = 85.86°, β = 73.20° and γ = 73.44° (Acta Crystallographica C, 1998; COD 2007152). The relaxed volume is 7.5% smaller. In the measured cell, the relaxed fractional coordinates put every atom but H within 0.10 Å of its measured place, and every H within 0.28 Å. A measured place of H is often rough, above all where it was found with X-rays, which hardly see H and put it too near the atom that it is bonded to.", "Measured: volume 8.64 Å³/atom (296 K, diffraction)."], "notes_on_the_results": {"notes": ["Its volume ends 7% smaller and its cell's c ends 6% shorter than in the measured structure from which it began. The calculation leaves out thermal and zero-point expansion.", "The strongest bonds, judged by their lengths, form separate C₄H₇ON groups, and the shortest contact between those is H–O at 1.87 Å. Between atoms other than H it is O–N at 2.89 Å.", "Another structure of this formula, in space group Pbca, made of separate C₄H₇ON molecules whose atoms are bonded differently, lies 31 meV per atom above the crystal.", "No moments survive from a start with parallel spins.", "The band gap is indirect, from the zone-boundary point k = (0.5, 0.5, 0) to the zone-boundary point k = (0.5, 0, 0). The least direct gap lies at the zone-boundary point k = (0.5, 0.5, 0). Here k is in the reciprocal axes of the conventional cell."]}, "run_times": {"relaxation_and_ground_state": ["The learned potential PET-MAD, first guess at the structure, which DFT may not use (26 atoms): 15 s on 4 vCPUs (AMD EPYC).", "r²SCAN+rVV10 single point (26 atoms, 48 k-points, spin-polarised): 7 s on 16 vCPUs (AMD EPYC).", "r²SCAN+rVV10 relaxation, 3 runs (26 atoms): from 7 s (60 k-points, 2 steps) to 19 s (48 k-points, 15 steps) on 16 vCPUs (AMD EPYC), summing to 37 s.", "r²SCAN+rVV10 single point with band energies, 3 runs (26 atoms, 60 k-points): from 5 s (bands at 216 k-points) to 6 s (bands at 15 k-points) on 16 vCPUs (AMD EPYC), summing to 17 s.", "Together these used 17 vCPU-minutes."]}}